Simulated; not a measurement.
{"formula": "TaCrPt2", "space_group": "P4/mmm", "property": "Bader charges", "method": {"name": "r²SCAN, with Bader's analysis of the density", "program": "our DFT code", "known_error": "In our tests on over 100 crystals, our DFT code's and VASP's mean charges of an element differed by 0.01 e in the median, and by about 0.3 e at most, in perchlorates, where our DFT code's match a calculation with all the electrons."}, "notes": ["A Bader charge is not an oxidation state: in a salt it's usually smaller, and in an alloy it also counts how the atoms share the space.", "Our own script averages the atoms' charges, and gives any maximum of the density on a bond between two like atoms of a non-metal or metalloid to those atoms.", "Electrons between the atoms, as in an electride, count as an atom's unless the density has a maximum there.", "The values leave out spin–orbit coupling.", "The remaining notes are on the crystal's structure and ground state.", "r²SCAN puts the magnetic metals Cr, Fe and Co too low in energy beside many of their compounds, so one that has been made can seem unstable, most of all where that element is among its competing phases.", "r²SCAN can give a metal moments that are too large, or that the real one lacks, and can choose the wrong order."], "values": {"mean_charges_e": {"Ta": 1.4, "Cr": 0.78, "Pt": -1.09}, "mean_basin_volumes_Å3": {"Ta": 13.0, "Cr": 10.4, "Pt": 18.5}}, "structure": {"cell": {"a": 3.912, "c": 3.957}, "sites": [["Ta", "1a", 0, 0, 0], ["Cr", "1c", 0.5, 0.5, 0], ["Pt", "2e", 0, 0.5, 0.5]], "relaxed_in": "r²SCAN", "starting_structure": "a calculated one from the Alexandria database"}, "ground_state": {"method": "r²SCAN", "program": "our DFT code", "energy_above_hull_meV_per_atom": 89, "magnetic_order": "ferromagnetic"}, "run_times": {"this_property": ["Our DFT code, r²SCAN single point with Bader charges (4 atoms, 3,528 k-points, spin-polarised): 57 s on 4 vCPUs (AMD EPYC)."]}}